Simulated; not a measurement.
{"formula": "MgZnS2", "space_group": "P3m1", "property": "effective masses", "method": {"name": "r²SCAN without spin–orbit coupling or phonons, as the bare bands' conductivity masses, averaged over each edge's carriers at 300 K", "program": "The DFT code and BoltzTraP2 26.3.1", "known_error": "In our tests against HSE06 with spin–orbit coupling, r²SCAN's mean masses were 8% off for the electrons of 12 semiconductors and 13% off for the holes of nine, which were mostly too light."}, "notes": ["A carrier's mass is the harmonic mean over directions.", "The distance to the next band is the least at one k-point, among the states within 0.1 eV of the edge.", "Spin–orbit coupling splits a degenerate valence top, and can make the holes' density-of-states mass lighter.", "The remaining notes are on the crystal's structure and ground state.", "The gap in r²SCAN is typically 20 to 30% too narrow, by our tests."], "values": {"electron_mass_mₑ": 0.23, "electron_masses_by_direction_mₑ": {"in the ab plane": 0.21, "along c": 0.29}, "electron_density_of_states_mass_mₑ": 0.23, "effective_density_of_conduction_states_at_300_K_per_cm3": 2.8e+18, "conduction_bottom_at": "Γ", "distance_to_the_next_conduction_band_eV": 1.77, "hole_mass_mₑ": 1.4, "hole_masses_by_direction_mₑ": {"in the ab plane": 1.1, "along c": 3.0}, "hole_density_of_states_mass_mₑ": 2.4, "effective_density_of_valence_states_at_300_K_per_cm3": 9.4e+19, "valence_top_at": "Γ", "distance_to_the_next_valence_band_eV": 0.0}, "structure": {"cell": {"a": 3.91, "c": 6.384}, "sites": [["Mg", "1a", 0, 0, 0], ["Zn", "1b", "1/3", "2/3", 0.498], ["S", "1a", 0, 0, 0.6145], ["S", "1b", "1/3", "2/3", 0.132]], "relaxed_in": "r²SCAN", "starting_structure": "a calculated one from the Open Quantum Materials Database"}, "ground_state": {"method": "r²SCAN", "program": "dft", "energy_above_hull_meV_per_atom": 32, "magnetic_order": "none"}, "notes_on_the_results": {"notes": ["Two bands meet at the valence top."]}, "run_times": {"this_property": ["r²SCAN single point with band energies, 6 runs (4 atoms, 144 k-points): from 7 s (bands at 34 k-points) to 13 s (bands at 320 k-points) on 4 vCPUs (AMD EPYC), summing to 54 s.", "BoltzTraP2, band interpolation and Boltzmann transport (4 atoms, 4 bands, 301 irreducible k-points): 68 s on 4 vCPUs (Intel Xeon).", "Together these used 8.1 vCPU-minutes."]}}